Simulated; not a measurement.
{"formula": "RbBa4Sb3O", "space_group": "I4/mcm", "property": "Seebeck coefficient against doping and temperature", "of": {"carriers": "holes"}, "method": {"name": "Boltzmann equation at a constant relaxation time, on r²SCAN's bands with spin–orbit coupling and without rVV10", "program": "The DFT code and BoltzTraP2 26.3.1", "known_error": "In our only tests with gaps over 1 eV in r²SCAN, on three oxides and TiCoSb, whose gaps reach 2.2 eV, it fell short of all 14 measured coefficients, typically by a third. Our checks add no k-points between the lines that a note describes, so a value can occasionally be off by several times what they show, above all where many bands cross near an edge, as in a supercell."}, "notes": ["Each mass is that of one parabolic band with as many holes and the same conductivity or Seebeck coefficient. Those are of the holes alone, and count the undoped crystal's own among them.", "The values without an axis are for grains of all orientations side by side.", "While one sign of carrier conducts, the coefficient depends on how the relaxation time changes with energy, and not on its length. The second set of values has scattering in proportion to the density of states, which in doped crystals missed measurements by more, nearly always falling short, and sometimes had the wrong sign.", "The highest power factor is sought among the dopings of 10¹⁷ to 10²¹ per cm³ that give the coefficient the carriers' own sign, and leave the Fermi level within 0.5 eV of the gap.", "Doping only moves the Fermi level in the static crystal's bands, which is crude at 10²¹ per cm³. Phonon drag and polarons are left out, and whether the crystal can be so doped or so heated isn't calculated.", "The remaining notes are on the crystal's structure and ground state.", "Without spin–orbit coupling, a narrow gap in r²SCAN+rVV10 of a compound of Sb, Te, Hg or Tl can be too wide as well as too narrow."], "caution": "Some of these results are doubtful; see the notes after them.", "structure": {"cell": {"a": 8.954, "c": 16.461}, "sites": [["Rb", "4c", 0, 0, 0], ["Ba", "16l", 0.1577, 0.6577, 0.1549], ["Sb", "4a", 0, 0, 0.25], ["Sb", "8h", 0.3863, 0.8863, 0], ["O", "4b", 0, 0.5, 0.25]], "relaxed_in": "r²SCAN+rVV10", "starting_structure": "a calculated one from the Materials Project"}, "values": {"net_doping_per_cm3": [1e+18, 1e+19, 1e+20, 1e+21], "seebeck_coefficient_microvolt_per_K": {"300 K": [568, 372, 191, 61], "600 K": [668, 471, 276, 97], "900 K": [322, 504, 313, 118]}, "seebeck_coefficient_with_scattering_by_density_of_states_microvolt_per_K": {"300 K": [494, 297, 118, 17], "600 K": [600, 402, 211, 61], "900 K": [381, 458, 267, 93]}, "seebeck_coefficient_by_axis_microvolt_per_K": {"a": {"300 K": [573, 377, 196, 62], "600 K": [672, 474, 280, 98], "900 K": [319, 505, 314, 117]}, "c": {"300 K": [522, 325, 134, null], "600 K": [614, 416, 222, 78], "900 K": [374, 481, 292, 135]}}, "conductivity_over_relaxation_time_1e18_per_ohm_m_s": {"300 K": [0.024, 0.24, 2.2, 15], "600 K": [0.017, 0.16, 1.6, 12], "900 K": [0.019, 0.12, 1.2, 9.3]}, "conductivity_over_relaxation_time_by_axis_1e18_per_ohm_m_s": {"a": {"300 K": [0.033, 0.32, 3.0, 21], "600 K": [0.023, 0.23, 2.2, 17], "900 K": [0.027, 0.18, 1.7, 13]}, "c": {"300 K": [0.007, 0.068, 0.54, null], "600 K": [0.0031, 0.03, 0.27, 1.2], "900 K": [0.0027, 0.019, 0.17, 1.1]}}, "undoped_seebeck_coefficient_microvolt_per_K": {"600 K": -313, "900 K": -304}, "undoped_seebeck_coefficient_with_scattering_by_density_of_states_microvolt_per_K": {"600 K": 92, "900 K": -187}, "undoped_seebeck_coefficient_by_axis_microvolt_per_K": {"a": {"600 K": -324, "900 K": -308}, "c": {"600 K": null, "900 K": -212}}, "undoped_conductivity_over_relaxation_time_1e18_per_ohm_m_s": {"600 K": 0.00026, "900 K": 0.017}, "undoped_conductivity_over_relaxation_time_by_axis_1e18_per_ohm_m_s": {"a": {"600 K": 0.00037, "900 K": 0.024}, "c": {"600 K": 3.8e-05, "900 K": 0.0022}}, "undoped_carriers_of_each_sign_per_cm3": {"600 K": 6000000000000000.0, "900 K": 4.5e+17}, "fermi_level_below_the_valence_band_top_eV": {"300 K": [-0.11, -0.05, 0.02, 0.14], "600 K": [-0.28, -0.16, -0.04, 0.12], "900 K": [-0.47, -0.3, -0.12, 0.09]}, "conductivity_mass_in_electron_masses": {"300 K": [1.2, 1.2, 1.3, 1.9], "600 K": [1.7, 1.7, 1.8, 2.4], "900 K": [2.3, 2.3, 2.4, 3.0]}, "seebeck_mass_in_electron_masses": {"300 K": [1.8, 1.8, 1.9, 2.1], "600 K": [1.9, 1.9, 2.0, 1.7], "900 K": [1.8, 1.8, 1.7, 1.5]}, "highest_power_factor_over_relaxation_time_1e10_W_per_m_K2_s": {"300 K": 8.8, "600 K": 16, "900 K": 17}, "doping_at_that_power_factor_per_cm3": {"300 K": 3e+20, "600 K": 4e+20, "900 K": 4e+20}, "seebeck_coefficient_at_that_power_factor_microvolt_per_K": {"300 K": 130, "600 K": 176, "900 K": 192}, "gap_of_these_bands_eV": 1.16}, "ground_state": {"method": "r²SCAN+rVV10", "program": "dft", "energy_above_hull_meV_per_atom": 0, "magnetic_order": "none"}, "notes_on_the_results": {"notes": ["The undoped crystal's own electrons and holes change the coefficient by 10 μV/K or more up to 10¹⁸ per cm³ at 900 K, and the second set's often at heavier doping and lower temperature too. Those values hang on the gap, and on giving electrons and holes the same relaxation time. r²SCAN usually makes a gap too narrow. HSE06 gives these bands a gap of 1.51 eV.", "The bands have a gap of 1.16 eV, against a gap of 1.19 eV without spin–orbit coupling.", "Within 0.3 eV of their top, the valence bands have maxima at the zone-boundary point k = (0.5, 0.5, 0) (2 valleys). Here k is in the reciprocal axes of the conventional cell. Valleys with a barrier of under 15 meV between them count as one. Where two bands cross, the interpolation can make the crossing look like a valley.", "The sums count the calculated bands' states within 1.2 eV of the band edges, with BoltzTraP2's limit on the Fermi function's argument (fd._FD_XMAX) set to 60. For the second set, our script finds the mean squared velocity at each energy in bins of 0.005 meV, on up to eight randomly shifted k-meshes.", "BoltzTraP2 interpolated the bands from 374 k-points that symmetry leaves distinct, and misses further points near the edges by about 1 meV. The crystal's lattice planes lie up to 8.2 Å apart, so each k-point near a band edge was put on a line of 12 across the zone, at right angles to those planes. As a check, the sums were repeated with lines of half as many, and with a Fourier series that is smoother from one line to the next, each time with other random shifts. That changes the given tables of Seebeck coefficients and conductivities by 3% or less, with a coefficient's size taken as at least 86 μV/K and at most 500. Any that it changes by over 5%, or doesn't give, is null, as is an axis's coefficient wherever its conductivity is. So is any mass or power factor that rests on one, or itself changes by over 10%, or whose best doping isn't settled.", "The undoped values hang on the gap, and the coefficient above all on the assumption that electrons and holes have the same relaxation time. At 600 K the two sets disagree even in its sign, so the bands alone don't settle it. At 600 K they hold only for a perfect crystal, since a real one's defects can outnumber so few carriers. At 300 K so few carriers cross the gap that they aren't given."]}, "run_times": {"this_property": ["r²SCAN single point, 2 runs (18 atoms): 13 s (16 k-points) and 26 s (75 k-points) on 4 vCPUs (AMD EPYC).", "r²SCAN single point with band energies, 3 runs (18 atoms, 16 k-points): from 14 s (bands at 32 k-points) to 19 s (bands at 33 k-points) on 16 vCPUs (AMD EPYC), summing to 49 s.", "r²SCAN+SOC single point with band energies, 4 runs (18 atoms, 16 k-points): from 26 s (bands at 12 k-points) to 2.3 min (bands at 115 k-points) on 16 vCPUs (Intel Xeon), summing to 6.8 min.", "r²SCAN+SOC single point with band energies (18 atoms, 16 k-points, bands at 84 k-points): 1.8 min on 16 vCPUs (Intel Xeon).", "BoltzTraP2, band interpolation and Boltzmann transport, 3 runs (18 atoms, 19 bands): from 9 s (352 irreducible k-points) to 12 s (374 irreducible k-points) on 4 vCPUs (AMD EPYC), summing to 31 s.", "BoltzTraP2, band interpolation and search for valleys (18 atoms, 19 bands, 296 irreducible k-points): 3 s on 4 vCPUs (AMD EPYC).", "Together these used 2.6 vCPU-hours."]}}